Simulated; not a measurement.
{"formula": "CaAsI", "space_group": "P2_1/m", "property": "optical response and colour of a metal", "method": {"name": "r²SCAN+rVV10", "program": "dft", "known_error": "In our tests on 21 metals, its reflectance near 633 nm missed the measured one by 4 percentage points in the median, but by 19 to 28 in copper, TiN and AuAl₂, and in an earlier test by 38 in VN."}, "notes": ["The spectrum is that of independent particles, without local fields or spin–orbit coupling. The free electrons' damping isn't calculated, but taken as 0.1 eV. The transitions between bands are smeared by 0.1 eV, and their lifetimes, which would smooth peaks and dips, are left out.", "A reflectance is a flat surface's at normal incidence, and the colour is that of its mirror reflection in daylight. They and ε are means over polarisations. The film is free-standing and has that mean ε, and the sunlight is AM1.5G. The sphere is far smaller than the wavelength, and a value for a range is a mean over photon energy.", "Local fields would change ε most for light polarised perpendicular to its layers."], "caution": "The crystal's structure or ground state is in some doubt; see the notes after the results.", "structure": {"cell": {"a": 4.082, "b": 3.962, "c": 10.727, "beta": 91.37}, "sites": [["Ca", "2e", 0.2299, 0.25, 0.2153], ["As", "2e", 0.7009, 0.25, 0.0046], ["I", "2e", 0.2595, 0.25, 0.6469]], "relaxed_in": "r²SCAN+rVV10", "starting_structure": "a calculated one from the Alexandria database"}, "values": {"unscreened_plasma_energy_of_free_electrons_eV": null, "polarisation_of_plasmon_and_onset": "none, as they are those of the mean ε", "lowest_plasmon_eV": null, "interband_onset_eV": null, "reflectance_percent": {"450 nm": 36, "550 nm": 33, "633 nm": 32, "650 nm": 32}, "permittivity_at_633_nm": {"ε1": 7.4, "ε2": 5.8}, "interband_ε2": {"0.5 eV": 8.8, "0.75 eV": 7.8, "1 eV": 8.2, "1.25 eV": 7.6, "1.5 eV": 6.7, "2 eV": 5.8, "3 eV": 4.5, "5 eV": 6.7}, "colour_CIELAB": {"L*": 65, "a*": -3, "b*": -3, "C*": 4}, "sunlight_absorbed_by_an_opaque_piece_percent": 67, "daylight_through_a_10_nm_film_percent": 46, "width_of_hyperbolic_range_eV": 0.0, "absorption_of_a_small_sphere_in_water_um2_per_um3": {"400 to 700 nm": 15, "700 to 1350 nm": 3.5}, "mean_interband_ε2_from_800_to_2500_nm": 7.8}, "ground_state": {"method": "r²SCAN+rVV10", "program": "dft", "energy_above_hull_meV_per_atom": 13, "magnetic_order": "none"}, "notes_on_the_results": {"notes": ["In this method it is a semimetal, whose few free carriers depend on how the Fermi level is smeared. Their plasma energy comes out about 1.0 eV (1.5 along b, 0.7 along a and 0.0 along c), which is too rough to count as a value, and the plasmon gets none either.", "Up to 8 eV, the mean ε₂ of the transitions between bands has local peaks of 8.6 at 0.6 eV, 12 at 2.5 eV, 7.3 at 5.2 eV and 7.6 at 6.3 eV. It is already over 1 at 0.3 eV, the lowest energy that is looked at, so no onset is given.", "At 633 nm, by axis, ε is 2.4 + 10i along b, 7.7 + 0.27i nearly perpendicular to the ab plane and 12 + 7.2i at 4° from a. Depending on the polarisation, the reflectance runs from 22 to 38%, a contrast of 16 points.", "Between 0.5 and 5 eV, a small sphere of it in water absorbs with its most prominent peak at 2.99 eV, where its cross-section for each volume is 28 μm² per μm³ and ε is 0.17 + 4.7i for the polarisation that absorbs most. The sphere's plasmon needs ε₁ near −3.5 and a small ε₂.", "From 6.79 eV to 7.49 eV, ε₁ is negative for one polarisation and positive for another, and that is the widest of several such stretches. But to count as hyperbolic it has to be larger in size than ε₂ in both, and no such range is 0.05 eV wide. Within that stretch it comes nearest at 7.17 eV, where ε is −1.7 + 7.1i at 13° from a and 1.4 + 5.7i at 15° from c.", "The remaining notes are on the crystal's structure and ground state.", "The ground state's bands, in r²SCAN+rVV10, touch or overlap only slightly, and that functional can close a real gap."]}, "run_times": {"this_property": ["r²SCAN+rVV10 single point with independent-particle optics (6 atoms, 196 k-points, 98-point k-mesh for the optics, 100 bands, k·p interpolation between the k-points): 38 s on 4 vCPUs (AMD EPYC)."]}}